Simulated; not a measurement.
{"formula": "SbS2", "space_group": "C2/m", "property": "surface energy and band edges", "of": {"face": "(0 0 1)", "termination": "Sb, with S at 0.10 Å beneath it as cut"}, "method": {"name": "r²SCAN+rVV10 on a slab, with HSE06 for the band edges that are marked so", "program": "dft", "known_error": "In our tests on ten faces, ionisation energies were on average 0.4 eV off in HSE06 and 0.8 in r²SCAN, and up to 1.1 and 1.7 too low (MgO), and seven faces' affinities 0.3 and 0.4 eV off on average, and up to 0.9 and 1.2; the surface energy is untested."}, "notes": ["Layers, chains or molecules can stay where the learned potential left them, with forces under the limit, so the outer atoms' moves are unsure.", "The cut breaks no bond between nearest neighbours.", "The slab is bare and stoichiometric. A learned potential (PET-OMat) chose its cut and starting positions, from which r²SCAN+rVV10 relaxed it, with its middle held. A reconstruction may have been missed.", "The values leave out spin–orbit coupling.", "The remaining notes are on the crystal's structure and ground state.", "Without spin–orbit coupling, a narrow gap in r²SCAN+rVV10 of a compound of Sb, Te, Hg or Tl can be too wide as well as too narrow."], "structure": {"cell": {"a": 13.69, "b": 3.926, "c": 5.507, "beta": 109.3}, "sites": [["Sb", "4i", 0.1413, 0, 0.2554], ["S", "4i", 0.2185, 0, 0.7258], ["S", "4i", 0.4944, 0, 0.6824]], "relaxed_in": "r²SCAN+rVV10", "starting_structure": "a calculated one from the Alexandria database", "slab": {"atoms": 24, "thickness_A": 20.8, "surface_cell": {"a": 3.93, "b": 7.12, "gamma": 74.0}}}, "values": {"surface_energy_J_per_m2": 0.26, "cleavage_energy_meV_per_A2": 32.7, "ionisation_energy_eV": 4.89, "electron_affinity_eV": 3.98, "ionisation_energy_hse06_eV": 5.07, "electron_affinity_hse06_eV": 3.72, "gap_at_face_eV": 0.91, "tensile_surface_stress_averaged_over_directions_N_per_m": 0.1, "outer_atoms_move_out_from_slab_middle_A": {"Sb": -0.03}}, "ground_state": {"method": "r²SCAN+rVV10", "program": "dft", "energy_above_hull_meV_per_atom": 27, "magnetic_order": "none"}, "notes_on_the_results": {"notes": ["The remaining notes are on the crystal's structure and ground state.", "Another structure of this formula, one built by analogy with a form of BiS₂, in space group C2/m too but with its atoms arranged differently, lies 20 meV per atom below the crystal."]}, "run_times": {"this_property": ["The learned potential PET-OMat, first guess at the structure, which DFT may not use (6 atoms): 8 s on 4 vCPUs (AMD EPYC).", "The learned potential PET-OMat, screening and relaxations of candidate slabs, 3 runs (at most 128 atoms): from 55 s (1 face) to 3.5 min (13 faces) on 16 vCPUs, summing to 5.5 min.", "r²SCAN+rVV10 relaxation in a fixed cell, 6 runs (cell with vacuum): from 10 s (18 atoms, 15 k-points, 5 steps) to 27 s (42 atoms, 9 k-points, 7 steps) on 16 vCPUs (AMD EPYC), summing to 1.7 min.", "r²SCAN+rVV10 single point, 6 runs: from 6 s (6 atoms, 90 k-points) to 25 s (30 atoms, 4 k-points, cell with vacuum) on 4 vCPUs (AMD EPYC), summing to 73 s.", "r²SCAN+rVV10 single point, 6 runs (cell with vacuum): from 8 s (30 atoms, 6 k-points) to 17 s (42 atoms, 9 k-points) on 16 vCPUs (AMD EPYC), summing to 78 s.", "r²SCAN+rVV10 single point with band energies, 3 runs (cell with vacuum): from 18 s (24 atoms, 18 k-points, bands at 35 k-points) to 36 s (42 atoms, 12 k-points, bands at 22 k-points) on 16 vCPUs (AMD EPYC), summing to 85 s.", "r²SCAN+rVV10 single point with band energies, 2 runs (6 atoms, bands at 1 k-point): 6 s (135 k-points) and 6 s (48 k-points) on 4 vCPUs (AMD EPYC).", "HSE06 single point with band energies (6 atoms, 135 k-points, bands at 8 k-points): 19 s on 16 vCPUs (AMD EPYC).", "HSE06 single point, 3 runs (cell with vacuum): from 4.1 min (18 atoms, 8 k-points) to 7.8 min (30 atoms, 6 k-points) on 16 vCPUs (AMD EPYC), summing to 18 min.", "Together these used 7.7 vCPU-hours.", "These runs were for 3 cuts of its faces together."]}}